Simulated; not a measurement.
{"step": "CH3NCO* → CH3N* + CO*", "face": "Ru(10-11)", "about": "Part of a network of reactions for the thermal atomic layer deposition of Ru on itself. The slab was cut from the crystal at rev-vdW-DF2's lattice (a = 2.711, c = 4.276 Å), and is 6.5 Å thick, with its lowest 50% of atoms held. In rev-vdW-DF2 its surface energy is 10% above that of the lowest face that was tried, (0001). In rev-vdW-DF2's tests of this slab with Cl, CO and an adatom, a finer k-mesh than the energies' moved an energy of adsorption by up to 0.02 eV (1.0%), a wider cell (where the site was the same) by 0.008 eV (0.4%), and more held layers by 0.09 eV (4.8%), where the percentages are of those energies' mean size.", "method": "Plane-wave PAW DFT in our DFT code. rev-vdW-DF2 made the structures and vibrations, from starts that learned potentials proposed, and r²SCAN+rVV10, optB88-vdW and RPBE are single points on those structures. optB88-vdW is close kin to rev-vdW-DF2, so their agreement shows little, and RPBE has no dispersion, so it binds large fragments too weakly. A star marks what is adsorbed. Each fragment is alone in its cell on a clean face, where a film that grows is crowded and rough. Energies are electronic, with no zero-point energy unless they say so. The slab is Ru56, with its lowest 28 atoms held, in a cell of 0.93 nm² by 22.5 Å, with a dipole correction. Its k-mesh is 2×2 shifted for structures and 3×3 for energies, which are extrapolated from a Gaussian smearing of 0.2 eV. Each energy had a search for lower electronic states. rev-vdW-DF2's also tested for a magnet, and the other methods have spin only where it found one. Wavenumbers are with the slab held still, so by the reduced mass the stretch of a bond to one of its atoms is too low, by up to about half where that atom is much the lighter. Reactants and products are each at their lowest found, and apart, from runs that aren't among those timed here. Free molecules and solids were relaxed in rev-vdW-DF2 too, in cells and meshes of their own, and each method has one cutoff for them and the slab. Atoms count as bonded within 1.22 times the sum of their covalent radii plus 0.1 Å, and hollows of different stacking aren't told apart.", "search": "The learned potential PET-MAD began 18 scans and 40 guesses with the bonds half made, and refined the lowest, which it also tried at 24 other places. Another learned potential climbed from 32 copies of the lowest tops. DFT tried 4 of the lowest paths, and a lower one may exist. Moves between sites and conformers are taken to be faster than the step. One calculator jumped between all these structures, which is the likely cause of any warning on its trajectory's energy.", "known_errors": ["Against 15 barriers of small molecules on Ru, Rh, Ir and NiAl, derived from measurements (three are those of functionals that match molecular beams, one of them RPBE), the mean absolute error was 0.41 eV (46% of the mean size) in rev-vdW-DF2, 0.50 (55%) in r²SCAN+rVV10, 0.35 (39%) in optB88-vdW and 0.16 (18%) in RPBE. On average rev-vdW-DF2 put the 7 from the gas 0.56 eV (77%) too low, the 5 splittings on the surface 0.29 eV (31%) too low and the 3 recombinations 0.28 eV (22%) too high. In rev-vdW-DF2, 29 differences between them of over 0.2 eV (0.87 on average) were 58% off, and 86% had the right sign. So rev-vdW-DF2 missed our pass mark (0.2 eV and 25%, with differences under 50% off and 85% right in sign). RPBE met it. Trends between faces are barely tested. No measured case had a halogen, a precursor or a large ligand, or was on Mo or a silicide.", "A random 162 steps were searched again on PET-MAD alone, about three times as hard and from another seed. In rev-vdW-DF2 its top was over 0.1 eV lower (about 14% of a typical barrier) in 24, and that much higher in 11. Only 10 of the lower ones were converged saddles that lead to the products, and those were at most 0.5 eV lower.", "As a test of the program alone, VASP made r²SCAN+rVV10 single points on the same structures for 1099 steps of smaller fragments without spin. Its barriers differed from our DFT code's by a mean 0.004 eV (0.6% of their mean size), and by at most 0.03."], "outcome": "The top is a saddle that was converged on DFT's forces, with a negative curvature along its mode. DFT relaxations from its two sides gave the structures before and after it. Those could stop at 0.05 eV/Å, so either may be a shelf and no true minimum.", "top_above_the_reactants_eV": {"rev-vdW-DF2": 0.43, "r²SCAN+rVV10": 0.42, "optB88-vdW": 0.43, "RPBE": 0.37, "range": "0.06 eV, 15% of their mean size (0.01 eV without RPBE)"}, "top_above_the_free_molecule_eV": {"rev-vdW-DF2": -1.76, "r²SCAN+rVV10": -2.0, "optB88-vdW": -1.72, "RPBE": -0.68, "range": "1.32 eV, 86% of their mean size (0.28 eV without RPBE)", "signs": "agree"}, "reaction_energy_eV": {"rev-vdW-DF2": -1.25, "r²SCAN+rVV10": -1.32, "optB88-vdW": -1.19, "RPBE": -1.29, "range": "0.13 eV, 10% of their mean size (0.13 eV without RPBE)", "signs": "agree"}, "rates": {"about": "By transition-state theory, at kT/h over the highest in free energy of the top and the two sides, with no tunnelling, diffusion or count of equivalent paths. Where two fragments meet, a constant is per site, and is to be multiplied by both coverages. The adsorbate's atoms vibrate harmonically on a rigid slab, with imaginary modes and those under 50 cm⁻¹ raised to that, which understates the entropy of what is loosely bound.", "°C": [200, 300, 400], "forward": {"rev-vdW-DF2_zero_point_change_to_the_top_eV": -0.05, "rev-vdW-DF2_prefactor_over_the_top_at_300_°C_per_s": "1.5e+13", "log10_rate_constant_per_s": {"rev-vdW-DF2": [9.0, 9.8, 10.3], "r²SCAN+rVV10": [9.1, 9.9, 10.4], "optB88-vdW": [9.1, 9.8, 10.4], "RPBE": [9.7, 10.3, 10.8], "range": [0.7, 0.5, 0.5], "range_without_RPBE": [0.1, 0.1, 0.1]}}, "backward": {"rev-vdW-DF2_zero_point_change_to_the_top_eV": 0.0, "rev-vdW-DF2_prefactor_over_the_top_at_300_°C_per_s": "1.1e+13", "log10_rate_constant_per_s": {"rev-vdW-DF2": [-4.9, -1.8, 0.4], "r²SCAN+rVV10": [-5.5, -2.3, 0.0], "optB88-vdW": [-4.2, -1.1, 1.0], "RPBE": [-4.6, -1.5, 0.7], "range": [1.3, 1.2, 1.0], "range_without_RPBE": [1.3, 1.2, 1.0]}}, "from_the_gas": {"about": "Of an ideal gas that is trapped at every collision, and then either leaves or takes this step, on 15 sites a nm².", "collisions_per_site_and_s_at_10_Pa": [11000.0, 9700.0, 9000.0], "log10_chance_per_collision": {"rev-vdW-DF2": [0.0, 0.0, 0.0], "r²SCAN+rVV10": [0.0, 0.0, 0.0], "optB88-vdW": [0.0, 0.0, 0.0], "RPBE": [0.0, 0.0, -0.1], "range": [0.0, 0.0, 0.1], "range_without_RPBE": [0.0, 0.0, 0.0]}}}, "in_rev-vdW-DF2": {"apart": {"CH3NCO*": "N to 2 Ru; C to 2 Ru", "CH3N*": "N to 3 Ru", "CO*": "C to 4 Ru"}, "along_the_path": {"before": {"eV_against_the_top_on_the_structures_mesh": -0.37, "parting_N5–C6_Å": 1.41, "bonded": "N to 2 Ru; C to 1 Ru"}, "top": {"eV_against_the_top_on_the_structures_mesh": 0.0, "parting_N5–C6_Å": 1.82, "bonded": "N to 2 Ru; C to 1 Ru"}, "after": {"eV_against_the_top_on_the_structures_mesh": -1.5, "parting_N5–C6_Å": 4.04, "bonded": "N to 4 Ru; C to 1 Ru"}}, "at_the_top": {"bonds_to_the_slab_Å": {"N5–Ru(s)": [2.0, 2.0], "C6–Ru(s)": [2.0]}, "own_bonds_Å": {"C1–H2": 1.1, "C1–H3": 1.1, "C1–H4": 1.1, "C1–N5": 1.46, "N5–C6": 1.82, "C6–O7": 1.18}, "bader_charge_e": -0.68, "bader_charges_e": {"C1": 0.32, "H2": 0.04, "H3": 0.03, "H4": 0.04, "N5": -0.91, "C6": 0.92, "O7": -1.11}, "work_function_eV": {"clean": 5.2, "with_it": 5.12}, "d_band_centre_of_the_bonded_atoms_when_clean_eV": -1.38, "largest_move_of_a_slab_atom_Å": 0.12, "wavenumbers_cm-1": "488i 53 98 113 148 203 281 362 393 439 586 1028 1061 1076 1365 1401 1416 1786 2910 2984 2993", "structure_Å": "C1 0.00 0.00 2.74; H2 -0.27 -0.89 3.34; H3 1.08 -0.02 2.54; H4 -0.24 0.90 3.33; N5 -0.73 0.00 1.48; C6 -2.54 -0.01 1.67; O7 -2.88 -0.02 2.80; Ru(s) -0.82 1.43 0.09; Ru(s) -0.82 -1.43 0.08; Ru(s) -3.07 0.00 -0.26"}}, "notes": ["No barrier was sought between the gas and its adsorbed state."], "run_times": ["a search for a fragment's poses with the learned potential PET-MAD (63 atoms): 521 s on 16 vCPUs (AMD EPYC).", "a search for a step's saddles with the learned potential PET-MAD (63 atoms): 713 s on 16 vCPUs (AMD EPYC).", "rev-vdW-DF2 search for a saddle and its ends in our DFT code, with the learned potential PET-MAD choosing the steps, 2 runs (63 atoms): 304 to 651 s each on 16 vCPUs (AMD EPYC, Intel Xeon).", "rev-vdW-DF2 relaxation of a slab in our DFT code (56 atoms): 27 s on 16 vCPUs (AMD EPYC).", "rev-vdW-DF2 single point on a slab in our DFT code, with a search for lower electronic states, 3 runs (56 to 63 atoms): 19 to 255 s each on 16 vCPUs (AMD EPYC, Intel Xeon).", "r²SCAN+rVV10 single point on a slab in our DFT code, with a search for lower electronic states, 2 runs (56 to 63 atoms): 134 to 284 s each on 16 vCPUs (AMD EPYC, Intel Xeon).", "optB88-vdW single point on a slab in our DFT code, with a search for lower electronic states, 2 runs (56 to 63 atoms): 45 to 51 s each on 16 vCPUs (AMD EPYC).", "RPBE single point on a slab in our DFT code, with a search for lower electronic states, 2 runs (56 to 63 atoms): 38 to 65 s each on 16 vCPUs (AMD EPYC, Intel Xeon).", "searches for saddles and their ends with a learned potential, and not DFT (63 atoms): 15 s on one shared H100.", "rev-vdW-DF2 force constants of an adsorbate by finite differences in our DFT code, 2 runs (63 atoms): 319 to 525 s each on 16 vCPUs (AMD EPYC, Intel Xeon)."]}